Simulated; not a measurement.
{"formula": "Sc3VO6", "space_group": "R-3", "property": "phonon spectrum", "method": {"name": "harmonic phonons by finite displacements in r²SCAN+U", "program": "The DFT code for the forces and phonopy 4.13 for the interpolation, with our own scripts for the force constants and sums", "known_error": "In our tests of r²SCAN on magnetic insulators, mostly with a U, the highest optical frequency at Γ, without any longitudinal shift, was typically 1% from the measured one and at worst 35% (17 crystals), and the entropy, which lacks the spins' part, up to 22% too low (4)."}, "notes": ["The force constants are from frozen waves at 4 distinct wavevectors, on a superlattice that is at least 12 Å across.", "The LO–TO splitting is from Born charges and ε∞ found by perturbation theory with PBEsol+U, on the crystal as relaxed in PBEsol+U, with a U of 2.4 eV on V, so the longitudinal modes and the highest frequency are less sure than the rest.", "The optical frequencies at Γ are without the shift of the longitudinal modes.", "The sums over the modes are given whether or not the crystal survives to each temperature, and leave out anharmonicity, thermal expansion and the spins' part.", "An instability between the calculated wavevectors could be missed, as could a weak one to a uniform strain.", "The Debye temperature is that of a Debye spectrum with the same mean frequency, and can lie far from the usual one, which rests on the sound waves.", "The dispersion's lines are in the reciprocal axes of the conventional cell, and run from Γ up to the wave that doubles the primitive cell. A point with * is interpolated, which is least sure for the lowest branches, and can make a real mode imaginary. At ζ = 0 the longitudinal modes have their shift for that direction.", "Wavevectors q are in the reciprocal axes of the conventional cell.", "The remaining notes are on the crystal's structure and ground state.", "In our tests on oxides, the gap in r²SCAN with a U missed measured ones by 0.5 eV on average, and was about as often too wide as too narrow.", "r²SCAN+U can choose the wrong magnetic order, or give one to a crystal that really has none."], "caution": "The crystal's structure or ground state is in some doubt; see the notes after the results.", "structure": {"cell": {"a": 8.818, "c": 10.244}, "sites": [["Sc", "18f", 0.0427, 0.2678, 0.2046], ["V", "3a", 0, 0, 0], ["V", "3b", 0, 0, 0.5], ["O", "18f", 0.0243, 0.2101, 0.4002], ["O", "18f", 0.027, 0.1873, 0.8768]], "relaxed_in": "r²SCAN+U (U = 1 eV on V)", "starting_structure": "a calculated one from the Alexandria database"}, "values": {"has_imaginary_modes": false, "highest_frequency_cm-1": 720, "optical_frequencies_at_gamma_cm-1": [150, 150, 168, 192, 192, 214, 217, 217, 236, 237, 237, 254, 271, 271, 273, 303, 303, 306, 306, 315, 324, 324, 335, 342, 354, 354, 364, 369, 369, 387, 388, 388, 389, 389, 393, 416, 424, 424, 431, 447, 453, 453, 460, 468, 468, 519, 525, 525, 526, 526, 597, 623, 623, 627, 627, 661, 697], "highest_longitudinal_frequency_at_gamma_cm-1": 714, "frequencies_at_zone_boundary_cm-1": {"q = (1/2, 0, 1/2)": [105, 108, 113, 129, 150, 193, 197, 199, 208, 215, 219, 224, 226, 228, 239, 252, 252, 268, 277, 291, 293, 294, 310, 327, 332, 336, 337, 348, 354, 357, 370, 380, 382, 382, 396, 402, 409, 412, 419, 427, 432, 433, 442, 454, 467, 475, 492, 493, 504, 508, 542, 543, 585, 600, 620, 624, 657, 667, 706, 711], "q = (0, 1/2, 1)": [131, 134, 145, 145, 152, 161, 167, 183, 197, 208, 212, 227, 238, 250, 252, 258, 261, 277, 279, 285, 285, 303, 303, 315, 318, 321, 330, 336, 350, 361, 364, 364, 374, 376, 383, 397, 406, 415, 420, 420, 425, 436, 438, 457, 460, 466, 488, 495, 507, 531, 549, 563, 570, 608, 621, 622, 659, 681, 698, 717], "q = (0, 0, 3/2)": [142, 142, 146, 146, 147, 147, 158, 186, 200, 209, 209, 211, 242, 242, 246, 246, 281, 288, 288, 294, 294, 309, 321, 324, 324, 325, 325, 340, 340, 343, 345, 350, 350, 364, 386, 386, 386, 395, 401, 401, 426, 437, 437, 456, 456, 463, 484, 523, 523, 529, 543, 543, 584, 633, 645, 645, 650, 650, 704, 720]}, "dispersion_cm-1": {"(ζ, 0, 0)": {"ζ = 0": [0, 0, 0, 150, 150, 167, 192, 192, 214, 217, 217, 236, 237, 237, 254, 271, 271, 273, 303, 306, 306, 314, 315, 324, 326, 335, 342, 354, 361, 364, 369, 369, 387, 388, 389, 389, 393, 410, 416, 424, 431, 440, 447, 453, 460, 468, 468, 512, 519, 525, 526, 526, 597, 612, 623, 623, 627, 661, 697, 706], "ζ = 3/4*": [118, 127, 129, 143, 155, 171, 182, 193, 202, 209, 213, 227, 231, 240, 246, 250, 264, 271, 279, 285, 300, 302, 312, 316, 324, 328, 338, 343, 348, 353, 359, 363, 366, 376, 386, 398, 400, 409, 416, 423, 431, 437, 445, 449, 460, 465, 478, 506, 511, 521, 541, 553, 589, 615, 621, 638, 646, 666, 707, 717], "ζ = 3/2": [131, 134, 145, 145, 152, 161, 167, 183, 197, 208, 212, 227, 238, 250, 252, 258, 261, 277, 279, 285, 285, 303, 303, 315, 318, 321, 330, 336, 350, 361, 364, 364, 374, 376, 383, 397, 406, 415, 420, 420, 425, 436, 438, 457, 460, 466, 488, 495, 507, 531, 549, 563, 570, 608, 621, 622, 659, 681, 698, 717]}, "(ζ, ζ, 0)": {"ζ = 0": [0, 0, 0, 150, 150, 167, 192, 192, 214, 217, 217, 236, 237, 237, 254, 271, 271, 273, 303, 306, 306, 314, 315, 324, 326, 335, 342, 354, 361, 364, 369, 369, 387, 388, 389, 389, 393, 410, 416, 424, 431, 440, 447, 453, 460, 468, 468, 512, 519, 525, 526, 526, 597, 612, 623, 623, 627, 661, 697, 706], "ζ = 1/3*": [96, 114, 134, 150, 160, 165, 179, 193, 202, 204, 214, 222, 231, 243, 251, 256, 265, 266, 282, 291, 295, 298, 301, 318, 328, 337, 341, 346, 354, 357, 358, 371, 372, 377, 381, 400, 407, 411, 417, 422, 434, 438, 440, 448, 461, 472, 485, 496, 509, 529, 536, 558, 581, 608, 609, 624, 657, 674, 701, 715], "ζ = 1/2": [131, 134, 145, 145, 152, 161, 167, 183, 197, 208, 212, 227, 238, 250, 252, 258, 261, 277, 279, 285, 285, 303, 303, 315, 318, 321, 330, 336, 350, 361, 364, 364, 374, 376, 383, 397, 406, 415, 420, 420, 425, 436, 438, 457, 460, 466, 488, 495, 507, 531, 549, 563, 570, 608, 621, 622, 659, 681, 698, 717]}, "(0, 0, ζ)": {"ζ = 0": [0, 0, 0, 150, 150, 168, 192, 192, 214, 217, 217, 237, 237, 237, 254, 271, 271, 276, 303, 303, 306, 306, 315, 324, 324, 335, 346, 354, 354, 367, 369, 369, 388, 388, 389, 389, 393, 409, 424, 424, 431, 435, 447, 453, 453, 468, 468, 513, 525, 525, 526, 526, 574, 623, 623, 627, 627, 661, 697, 714], "ζ = 3/4*": [95, 95, 157, 157, 165, 176, 181, 181, 206, 215, 215, 220, 230, 230, 238, 258, 258, 270, 270, 297, 305, 305, 313, 323, 323, 332, 340, 340, 358, 358, 358, 363, 372, 372, 398, 406, 406, 412, 424, 424, 432, 441, 441, 451, 459, 469, 469, 506, 506, 510, 545, 545, 591, 624, 624, 639, 647, 647, 707, 718], "ζ = 3/2": [142, 142, 146, 146, 147, 147, 158, 186, 200, 209, 209, 211, 242, 242, 246, 246, 281, 288, 288, 294, 294, 309, 321, 324, 324, 325, 325, 340, 340, 343, 345, 350, 350, 364, 386, 386, 386, 395, 401, 401, 426, 437, 437, 456, 456, 463, 484, 523, 523, 529, 543, 543, 584, 633, 645, 645, 650, 650, 704, 720]}}, "density_of_states": {"bin_width_cm-1": 40, "percent_of_modes": [0, 1, 2, 6, 6, 9, 8, 9, 11, 10, 10, 7, 5, 4, 2, 4, 3, 3, 0]}, "mean_frequency_cm-1": 371, "mean_frequency_by_element_cm-1": {"Sc": 286, "V": 304, "O": 425}, "debye_temperature_of_the_mean_frequency_K": 712, "widest_gap_cm-1": 16, "branch_groups": [{"branches": 58, "range_cm-1": [0, 681], "kinetic_energy_percent": {"O": 59, "Sc": 31, "V": 10}}, {"branches": 2, "range_cm-1": [697, 720], "kinetic_energy_percent": {"O": 87, "Sc": 11}}], "zero_point_energy_meV_per_atom": 69.1, "vibrational_free_energy_meV_per_atom": {"50 K": 69, "100 K": 68, "200 K": 62, "298 K": 49, "600 K": -28, "1000 K": -184}, "vibrational_entropy_J_per_K_mol_atoms": {"50 K": 0.4, "100 K": 2.6, "200 K": 9.6, "298 K": 16.3, "600 K": 31.3, "1000 K": 43.4}, "isochoric_heat_capacity_J_per_K_mol_atoms": {"50 K": 1.3, "100 K": 5.9, "200 K": 14.5, "298 K": 18.9, "600 K": 23.1, "1000 K": 24.3}, "isochoric_specific_heat_at_298_K_J_per_g_K": 0.671, "mean_on_site_force_constant_N_per_m": {"Sc": 254, "V": 327, "O": 192}, "rms_displacement_along_one_axis_at_298_K_Å": {"Sc": 0.064, "V": 0.06, "O": 0.076}, "rms_displacement_along_one_axis_at_0_K_Å": {"Sc": 0.04, "V": 0.037, "O": 0.055}, "rms_displacement_by_axis_at_298_K_Å": {"Sc": {"c": 0.066, "perpendicular to c": 0.063}, "V": {"c": 0.063, "perpendicular to c": 0.058}, "O": {"c": 0.079, "perpendicular to c": 0.075}}}, "ground_state": {"method": "r²SCAN+U", "program": "dft", "energy_above_hull_meV_per_atom": 3, "magnetic_order": "ferromagnetic", "kind_of_order_is_decided_in_this_method": false}, "notes_on_the_results": {"notes": ["The zone's boundary is listed only where a wave doubles the cell. The softest mode there has 51% of its kinetic energy on Sc, 30% on O and 19% on V.", "The forces are those of its calculated ferromagnetic order at 0 K.", "The remaining notes are on the crystal's structure and ground state.", "The magnetic order is undecided, since the lowest states are too close to rank with confidence.", "The gap depends on the order: in r²SCAN+U and on the same k-points, another state, with opposed spins and no net moment, has a gap that is 0.17 eV wider."]}, "run_times": {"this_property": ["r²SCAN+U single point, 96 runs (spin-polarised): from 16 s (20 atoms, 128 k-points) to 3.8 min (40 atoms, 64 k-points) on 16 vCPUs (AMD EPYC), summing to 3.8 h.", "PBEsol+U single point, 6 runs (20 atoms, spin-polarised): from 9 s (3×3×3 k-mesh, light settings) to 40 s (48 k-points) on 4 vCPUs, summing to 2.3 min.", "PBEsol+U search for the lowest filling of the orbitals, 3 runs (20 atoms, spin-polarised, light settings): from 16 s (16 k-points) to 11 min (3×3×3 k-mesh) on 4 vCPUs (AMD EPYC), summing to 12 min.", "PBEsol+U relaxation, 3 runs (20 atoms, spin-polarised): from 23 s (54 k-points, 6 steps) to 69 s (48 k-points, 16 steps) on 16 vCPUs (AMD EPYC), summing to 1.9 min.", "PBEsol+U relaxation (20 atoms, 48 k-points, spin-polarised, 21 steps): 6.1 min on 4 vCPUs (Intel Xeon 6975P-C).", "PBEsol+U single point with band energies, 2 runs (20 atoms, 168 k-points, spin-polarised): 94 s (bands at 60 k-points) and 2.0 min (bands at 176 k-points) on 4 vCPUs.", "PBEsol+U DFPT permittivity and Born charges with their ground state (20 atoms, 108 k-points, 144-point k-mesh for the field's response in a reduced basis, spin-polarised): 3.0 min on one H100 GPU.", "phonopy, phonon spectrum and thermal properties from given force constants (20 atoms): 9 s on 4 vCPUs (Intel Xeon).", "phonopy, phonon density of states from given force constants (20 atoms): 4 s on 4 vCPUs (Intel Xeon).", "phonopy, phonon dispersion from given force constants (20 atoms): 2 s on 4 vCPUs (Intel Xeon).", "Together these used 62 vCPU-hours and 3.0 min of an H100."]}}